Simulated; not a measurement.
{"formula": "RhSbO4", "space_group": "Pnc2", "property": "effective masses", "method": {"name": "r²SCAN without spin–orbit coupling or phonons, as the bare bands' conductivity masses, averaged over each edge's carriers at 300 K", "program": "The DFT code and BoltzTraP2 26.3.1", "known_error": "We have no test on the edges of a gap that may lie between d levels, whose masses depend strongly on the functional."}, "notes": ["A carrier's mass is the harmonic mean over directions.", "The distance to the next band is the least at one k-point, among the states within 0.1 eV of the edge.", "Coordinates of k are in the reciprocal axes of the conventional cell."], "caution": "Some of these results are doubtful; see the notes after them.", "values": {"electron_mass_mₑ": 1.3, "electron_masses_by_direction_mₑ": {"along a": 0.76, "along b": 1.8, "along c": 2.8}, "electron_density_of_states_mass_mₑ": 2.4, "effective_density_of_conduction_states_at_300_K_per_cm3": 9.6e+19, "conduction_bottom_at": "near k = (0.47, 0.48, 0.47)", "distance_to_the_next_conduction_band_eV": 0.0, "hole_mass_mₑ": 2.4, "hole_masses_by_direction_mₑ": {"along b": 1.6, "along c": 2.3, "along a": 6.4}, "hole_density_of_states_mass_mₑ": 3.7, "effective_density_of_valence_states_at_300_K_per_cm3": 1.8e+20, "valence_top_at": "near k = (0.23, 0, 0)", "distance_to_the_next_valence_band_eV": 0.57}, "structure": {"cell": {"a": 5.131, "b": 4.571, "c": 5.627}, "sites": [["Rh", "2a", 0, 0, 0], ["Sb", "2b", 0.5, 0, 0.3068], ["O", "4c", 0.1824, 0.2358, 0.2519], ["O", "4c", 0.3333, 0.7335, 0.5382]], "relaxed_in": "r²SCAN", "starting_structure": "a calculated one from the Alexandria database"}, "ground_state": {"method": "r²SCAN", "program": "dft", "energy_above_hull_meV_per_atom": 20, "magnetic_order": "none"}, "notes_on_the_results": {"notes": ["HSE06 puts the conduction bottom at Γ, so the electrons' masses may differ from these.", "The gap of these bands, 1.03 eV, is well under HSE06's with spin–orbit coupling, 2.44, but HSE06 can overstate the gaps of such compounds, so either may be the nearer.", "The remaining notes are on the crystal's structure and ground state.", "The crystal lies 20 meV per atom above another structure of this formula, one from the Materials Project in space group I4_1md.", "In our tests on compounds of Rh, Ir, Pd, Pt or Au with oxygen or a halogen, so narrow a gap in r²SCAN was typically 45 to 65% narrower than HSE06's, which may itself be too wide."]}, "run_times": {"this_property": ["r²SCAN single point with band energies, 3 runs (12 atoms, 72 k-points): from 6 s (bands at 1 k-point) to 20 s (bands at 133 k-points) on 4 vCPUs (AMD EPYC), summing to 42 s.", "r²SCAN single point with band energies, 4 runs (12 atoms, 72 k-points): from 10 s (bands at 277 k-points) to 13 s (bands at 320 k-points) on 16 vCPUs (AMD EPYC), summing to 45 s.", "BoltzTraP2, band interpolation and Boltzmann transport (12 atoms, 4 bands, 707 irreducible k-points): 46 s on 4 vCPUs (AMD EPYC).", "Together these used 18 vCPU-minutes."]}}